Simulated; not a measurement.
{"formula": "Ba7Sr2", "space_group": "P-31m", "property": "relaxed structure and formation energy", "method": {"name": "r²SCAN", "program": "dft", "known_error": "On alloys and other crystals with few anions or none in our tests, it missed measured formation enthalpies by 0.05 eV per atom and volumes by 1.5% on average. Its competing phases and elements may have used any of our builds. Put on one zero, their energies agreed within 0.13 meV per atom in nine of ten, but about one magnetic run in fifty ended in another state."}, "notes": ["A learned potential took the relaxation's first steps, and DFT finished it. No distortion of lower symmetry was looked for, except any that an order of spins or orbitals brings, so the crystal may be unstable against one.", "The hull is built from a list of measured and predicted phases of these elements, in the same method. Most of those were relaxed by a learned potential and then loosely by DFT, which in a few left the potential's cell as it was.", "The states at the Fermi level are averaged over about 0.1 eV.", "A label such as Ba1 counts that element's sites, in the structure's order.", "The formation energy is relative to bcc Ba and fcc Sr (ferromagnetic in r²SCAN, unlike the real metal; the moments lower that metal by about 8 meV per Sr atom).", "Our list of phases has no other structure of this formula, so none was compared."], "caution": "Some of these results are doubtful; see the notes after them.", "structure": {"cell": {"a": 7.909, "c": 10.976}, "sites": [["Ba", "1a", 0, 0, 0], ["Ba", "6k", 0.3373, 0, 0.3287], ["Sr", "2c", "1/3", "2/3", 0]], "relaxed_in": "r²SCAN", "before_relaxation": {"source": "a calculated one from the Alexandria database", "space_group": "P-31m", "cell": {"a": 7.681, "c": 10.9}, "sites": [["Ba", "1a", 0, 0, 0], ["Ba", "6k", 0.3348, 0, 0.3301], ["Sr", "2c", "1/3", "2/3", 0]]}}, "values": {"formation_energy_eV_per_atom": -0.008, "energy_above_hull_meV_per_atom": 13, "cohesive_energy_eV_per_atom": 1.99, "band_gap_eV": 0.0, "states_at_fermi_level_per_eV_per_atom": 1.68, "unenhanced_sommerfeld_coefficient_mJ_per_K2_per_mol_of_atoms": 3.96, "density_g_per_cm3": 3.17, "volume_Å3_per_atom": 66.06, "magnetic_order": "antiferromagnetic", "kind_of_order_is_decided_in_this_method": false, "net_moment_μB_per_formula_unit": 0.0, "dimensions_of_bonding": 3, "is_polar": false, "nearest_neighbours_Å": {"Ba–Sr": 4.46, "Ba–Ba": 4.49}, "neighbours": {"Ba1": "6 Ba at 4.49 Å and 6 Sr at 4.57 Å [cuboctahedron]", "Ba2": "2 Sr at 4.46 Å and 10 Ba at 4.49 to 4.62 Å [cuboctahedron]", "Sr": "9 Ba (6 at 4.46 and 3 at 4.57 Å) and 3 Sr at 4.57 Å [cuboctahedron]"}, "lowest_mixture_of_other_formulas": [{"formula": "Ba13Sr2", "space_group": "P-1", "share_of_atoms": 0.89, "formation_energy_eV_per_atom": -0.022, "structure_is_from": "Alexandria"}, {"formula": "BaSr17", "space_group": "C2/m", "share_of_atoms": 0.11, "formation_energy_eV_per_atom": -0.006, "structure_is_by_analogy": true}], "energy_above_that_mixture_meV_per_atom": 13}, "notes_on_the_results": {"notes": ["The relaxed crystal is itself among the listed phases, one from Alexandria.", "The magnetic order is undecided, since the lowest states are too close to rank with confidence. Only some starts reach its moments, and DFT often gives such a metal moments that the real one lacks, so this one's may not be real."]}, "run_times": {"relaxation_and_ground_state": ["The learned potential PET-MAD, first guess at the structure, which DFT may not use (9 atoms): 14 s on 4 vCPUs (AMD EPYC).", "r²SCAN single point, 8 runs (9 atoms): from 8 s (81 k-points, light settings) to 2.0 min (81 k-points, spin-polarised, light settings) on 4 vCPUs (AMD EPYC), summing to 5.8 min.", "r²SCAN single point, 10 runs (spin-polarised, light settings): from 21 s (18 atoms, 50 k-points) to 70 s (9 atoms, 81 k-points) on 16 vCPUs (AMD EPYC), summing to 7.7 min.", "r²SCAN relaxation, 13 runs: from 11 s (9 atoms, 81 k-points, 4 steps) to 2.0 min (9 atoms, 192 k-points, spin-polarised, 4 steps) on 16 vCPUs (AMD EPYC), summing to 12 min.", "r²SCAN single point with band energies (18 atoms, 96 k-points, bands at 36 k-points, spin-polarised): 1.7 min on 16 vCPUs (AMD EPYC).", "Together these used 6.0 vCPU-hours."]}}